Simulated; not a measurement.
{"formula": "La2Au6Al3", "space_group": "R-3c", "property": "Mössbauer parameters", "of": {"nucleus": "197Au"}, "method": {"name": "r²SCAN", "program": "dft", "known_error": "Those of linear gold(I) were 11 to 38% too small, and those of square-planar gold(III) up to 1.9 mm/s off, most of all where the measured one is near zero."}, "notes": ["Spin–orbit coupling is left out, which can move the gradients at and beside Au. In our tests it moved some heavy elements' by next to nothing, and Bi's in Bi₂Se₃ by over half.", "The line was fitted to shifts from −1.47 to +2.45 mm/s, so one outside that range may be further off."], "structure": {"cell": {"a": 8.443, "c": 21.639}, "sites": [["La", "12c", 0, 0, 0.0911], ["Au", "36f", 0.0158, 0.3692, 0.3488], ["Al", "18e", 0.1907, 0, 0.25]], "relaxed_in": "r²SCAN", "starting_structure": "a guess, made by putting other elements into another crystal's structure, and relaxing or resizing it with learned potentials"}, "values": {"sites": {"Au": {"isomer_shift_mm_per_s": null, "quadrupole_splitting_mm_per_s": 1.79, "Vzz_1e21_V_per_m2": 15.7, "asymmetry": 0.7, "Vzz_axis": "at 67° to its shortest bond (to Al)"}}}, "ground_state": {"method": "r²SCAN", "program": "dft", "energy_above_hull_meV_per_atom": 0, "magnetic_order": "none"}, "notes_on_the_results": {"notes": ["The parameters are for atoms at rest. Velocities are for the γ ray of 77.3 keV. The splitting has the sign of eQVzz, for the ground level's tabulated quadrupole moment Q of +547 mb (Stone, IAEA, INDC(NDS)-0833, 2021).", "At Au the isomer shift comes out as +3.74 mm/s.", "By Löwdin's projections in the DFT code, Au's d orbitals hold 9.61 electrons, and dxy + dx²−y² − (dxz + dyz)/2 − dz² is −0.03, with z along the axis of Vzz. These counts move charge from anions to cations, so they compare only between sites with like neighbours, and to about 0.03 electron. A positive imbalance makes Vzz more positive, but uneven p orbitals, which aren't counted, often outweigh it.", "The isomer shift is against a source in Pt, from the density at the nucleus by a straight line that is fitted to the measured shifts of 12 sites. It misses those by nearly a fifth of their range, so the shift isn't given as a value."]}, "run_times": {"this_property": ["r²SCAN single point with electric field gradients (22 atoms, 432 k-points): 80 s on 4 vCPUs (Intel Xeon).", "r²SCAN single point with electric field gradients on a coarser k-mesh as a check (22 atoms, 6×6×6 k-mesh): 49 s on 4 vCPUs (Intel Xeon).", "r²SCAN single point (22 atoms, 6×6×6 k-mesh): 34 s on 16 vCPUs (Intel Xeon).", "Together these used 18 vCPU-minutes."]}}